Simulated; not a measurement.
{"formula": "La2FeRu2", "space_group": "Immm", "property": "orbital make-up of the electronic states", "method": {"name": "r²SCAN, with Löwdin's projections of the states", "program": "our DFT code", "known_error": "In our tests on 61 crystals, our DFT code and VASP agreed within 0.05 eV on a centre and 1 point on a share nine times in ten, but another choice of orbitals often changes a share by 10 to 60% of itself, and typically moves a centre by 0.1 eV, or by 0.3 for an early metal's d and 0.7 for a metal's p."}, "notes": ["Our DFT code projects the states on free atoms' orbitals, made orthogonal by Löwdin's method, and our own script averages over energy, so counts and shares are approximate.", "A shell's centre is the mean energy of the middle 80% of its filled states, over all its element's atoms, and its marks are the means around their 10% and 90% points. Its count includes its share of the bonds, so a formally empty shell has one too.", "Energies are from the Fermi level, and states are counted down to −12 eV, or −17 for La 5d. A shell may have gaps between its marks, so its centre is a mean and needn't be a level. Weight in a distant band can pull a mark far out, and the centre too.", "Densities of states are of both spins, and are converged to about 5%, except beside narrow peaks and in dips. Those at the Fermi level are averaged over about 0.1 eV, so beside a steep edge they take in its tail.", "The rest of the states lies in shells that aren't named, such as most elements' outer s, or in no orbital, as between the atoms. Most metals' empty p shells aren't projected on, so their neighbours' counts and shares take in part of that weight.", "The d shell of La is wide enough to take in part of the neighbours' states, so its weight in the filled states and at the Fermi level can be too high.", "The f shell of La is empty in the free atom, so its count is mixed in from other states, and its weight in the filled states and at the Fermi level depends much on the projection.", "The remaining notes are on the crystal's structure and ground state.", "r²SCAN puts the magnetic metals Cr, Fe and Co too low in energy beside many of their compounds, so one that has been made can seem unstable, most of all where that element is among its competing phases.", "r²SCAN can give a metal moments that are too large, or that the real one lacks, and can choose the wrong order."], "caution": "The crystal's structure or ground state is in some doubt; see the notes after the results.", "structure": {"cell": {"a": 4.029, "b": 6.022, "c": 8.727}, "sites": [["La", "4i", 0, 0, 0.2973], ["Fe", "2b", 0, 0.5, 0.5], ["Ru", "4g", 0, 0.2502, 0]], "relaxed_in": "r²SCAN", "starting_structure": "a calculated one from the Alexandria database"}, "values": {"filled_shells": {"La 5d": {"electrons_per_atom": 2.2, "centre_eV": -2.2, "lower_mark_eV": -4.0, "upper_mark_eV": -0.6}, "La 4f": {"electrons_per_atom": 0.2, "centre_eV": -1.51, "lower_mark_eV": -3.0, "upper_mark_eV": -0.4}, "Fe 3d": {"electrons_per_atom": 6.5, "centre_eV": -3.07, "lower_mark_eV": -4.2, "upper_mark_eV": -0.9}, "Ru 4d": {"electrons_per_atom": 7.5, "centre_eV": -1.88, "lower_mark_eV": -3.4, "upper_mark_eV": -0.7}}, "states_at_the_fermi_level_per_eV_per_atom": 0.48, "mean_states_per_eV_per_atom_in_ranges_from_the_fermi_level": {"−1.5 to 0 eV": 1.18, "−0.3 to 0 eV": 0.54, "0 to 0.3 eV": 0.62, "0 to 1.5 eV": 0.91}, "shares_at_the_fermi_level_percent": {"Ru 4d": 32, "La 5d": 31, "Fe 3d": 14, "La 4f": 3, "the rest": 19}, "states_at_the_fermi_level_per_eV_per_atom_of_its_element": {"La 5d": 0.37, "La 4f": 0.04, "Fe 3d": 0.33, "Ru 4d": 0.39}}, "ground_state": {"method": "r²SCAN", "program": "our DFT code", "energy_above_hull_meV_per_atom": 61, "magnetic_order": "antiferromagnetic"}, "notes_on_the_results": {"notes": ["Within 1.5 eV of the Fermi level the density of states, per eV and atom and averaged over about 0.1 eV, is highest (1.64) at −1.40 eV. Within 1.5 eV of the Fermi level it is lowest (0.48) at the Fermi level.", "The remaining notes are on the crystal's structure and ground state.", "A non-collinear magnetic order, of which none was calculated, is likely to be lower.", "In its magnetic order, a distortion strains the crystal by up to 1.3% and shifts atoms by up to 0.04 Å, which is averaged out in the structure that is given."]}, "run_times": {"this_property": ["Our DFT code, r²SCAN single point with density of states (10 atoms, 245 k-points, 1,521-point k-mesh for the density of states, spin-polarised): 59 s on 16 vCPUs (AMD EPYC)."]}}